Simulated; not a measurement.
{"formula": "ScAu8Zn4", "space_group": "I4/mmm", "property": "orbital make-up of the electronic states", "method": {"name": "r²SCAN, with Löwdin's projections of the states", "program": "our DFT code", "known_error": "In our tests on 61 crystals, our DFT code and VASP agreed within 0.05 eV on a centre and 1 point on a share nine times in ten, but another choice of orbitals often changes a share by 10 to 60% of itself, and typically moves a centre by 0.1 eV, or by 0.3 for an early metal's d and 0.7 for a metal's p."}, "notes": ["Our DFT code projects the states on free atoms' orbitals, made orthogonal by Löwdin's method, and our own script averages over energy, so counts and shares are approximate.", "A shell's centre is the mean energy of the middle 80% of its filled states, over all its element's atoms, and its marks are the means around their 10% and 90% points. Its count includes its share of the bonds, so a formally empty shell has one too.", "In our tests against measurement (in arXiv:1505.05245 and arXiv:2007.11150), r²SCAN put the d states of Zn and Cd 1.6 to 3.2 eV too high.", "Energies are from the Fermi level, and states are counted down to −12 eV, or −17 for Sc 3d and Zn 3d. A shell may have gaps between its marks, so its centre is a mean and needn't be a level. Weight in a distant band can pull a mark far out, and the centre too.", "Densities of states are of both spins, and are converged to about 5%, except beside narrow peaks and in dips. Those at the Fermi level are averaged over about 0.1 eV, so beside a steep edge they take in its tail.", "The d shell of Sc is wide enough to take in part of the neighbours' states, so its weight in the filled states and at the Fermi level can be too high.", "These states are calculated without spin–orbit coupling, which would split Au 5d."], "caution": "Some of these results are doubtful; see the notes after them.", "structure": {"cell": {"a": 9.07, "c": 5.444}, "sites": [["Sc", "2a", 0, 0, 0], ["Au", "8i", 0.317, 0, 0], ["Au", "8j", 0.2797, 0.5, 0], ["Zn", "8f", 0.25, 0.25, 0.25]], "relaxed_in": "r²SCAN", "starting_structure": "a guess, made by putting other elements into a known structure and scaling its cell"}, "values": {"filled_shells": {"Sc 3d": {"electrons_per_atom": 1.8, "centre_eV": -2.59, "lower_mark_eV": -6.3, "upper_mark_eV": -0.2}, "Au 5d": {"electrons_per_atom": 9.8, "centre_eV": -4.82, "lower_mark_eV": -6.6, "upper_mark_eV": -3.2}, "Zn 3d": {"electrons_per_atom": 10.0, "centre_eV": -7.84, "lower_mark_eV": -8.3, "upper_mark_eV": -6.6}}, "states_at_the_fermi_level_per_eV_per_atom": 0.33, "mean_states_per_eV_per_atom_in_ranges_from_the_fermi_level": {"−1.5 to 0 eV": 0.29, "−0.3 to 0 eV": 0.33, "0 to 0.3 eV": 0.37, "0 to 1.5 eV": 0.44}, "shares_at_the_fermi_level_percent": {"Sc 3d": 24, "Au 5d": 13, "Zn 3d": 1, "the rest": 62}, "states_at_the_fermi_level_per_eV_per_atom_of_its_element": {"Sc 3d": 1.04, "Au 5d": 0.07, "Zn 3d": 0.006}}, "ground_state": {"method": "r²SCAN", "program": "our DFT code", "energy_above_hull_meV_per_atom": 56, "magnetic_order": "none"}, "notes_on_the_results": {"notes": ["Within 1.5 eV of the Fermi level the density of states, per eV and atom and averaged over about 0.1 eV, is highest (0.59) at the upper end of that range. Within 1.5 eV of the Fermi level it is lowest (0.24) at −0.50 eV.", "The rest of the states lies in shells that aren't named, such as most elements' outer s, or in no orbital, as between the atoms. At the Fermi level it is so large that the named shells are a poor description. Most metals' empty p shells aren't projected on, so their neighbours' counts and shares take in part of that weight."]}, "run_times": {"this_property": ["Our DFT code, r²SCAN single point with density of states (13 atoms, 8×8×8 k-mesh, 14×14×14 k-mesh for the density of states): 70 s on 16 vCPUs (Intel Xeon)."]}}